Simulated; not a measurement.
{"formula": "SrGa2As2O7", "space_group": "R32", "property": "refractive index and optical absorption", "method": {"name": "r²SCAN by independent particles, moved to HSE06's gap, without excitons, local fields, phonons or spin–orbit coupling", "program": "dft", "known_error": "In our tests on 54 crystals with direct gaps over 1.2 eV, it missed the refractive index measured below the gap by 3% on average, while Abbe numbers were about a quarter too high, and absorption near the edge was often only half the measured."}, "notes": ["Coordinates of k are in the reciprocal axes of the conventional cell.", "The remaining notes are on the crystal's structure and ground state.", "The gap in r²SCAN is typically 20 to 30% too narrow, by our tests."], "values": {"refractive_index_at_long_wavelengths": 1.75, "electronic_permittivity": 3.06, "refractive_index_at_589_nm": 1.78, "refractive_index_at_589_nm_by_polarisation": {"across c": 1.81, "along c": 1.73}, "birefringence_at_long_wavelengths": 0.071, "birefringence_at_589_nm": 0.079, "abbe_number": 36, "onset_of_direct_absorption_at_1_per_μm_eV": 5.52, "onset_above_band_gap_eV": 0.14, "onset_of_direct_absorption_at_10_per_μm_eV": 5.53, "direct_absorption_at_589_nm_per_μm": 0, "efficiency_of_an_ideal_solar_cell_0.5_μm_thick_by_direct_absorption_percent": 0.0}, "structure": {"cell": {"a": 5.26, "c": 24.33}, "sites": [["Sr", "3a", 0, 0, 0], ["Ga", "6c", 0, 0, 0.4275], ["As", "6c", 0, 0, 0.231], ["O", "3b", 0, 0, 0.5], ["O", "18f", 0.0209, 0.4006, 0.9353]], "relaxed_in": "r²SCAN", "starting_structure": "a calculated one from the Open Quantum Materials Database"}, "ground_state": {"method": "r²SCAN", "program": "dft", "energy_above_hull_meV_per_atom": 10, "magnetic_order": "none"}, "notes_on_the_results": {"notes": ["Every transition is moved up by 0.93 eV, which makes the least direct gap 5.52 eV, as in HSE06. The band gap in HSE06 is 5.38 eV, and without phonons nothing is absorbed between the two.", "The transition across r²SCAN's least direct gap, at a point near k = (0.32, 0.3, 1.17), is weak: its Kane energy 2|p|²/m is 0.91 eV, as a mean over polarisations (1.3 across c and 0.03 along c). The first transition at that point whose mean Kane energy is 1 eV or more lies 1.35 eV higher. But absorption is strong just above that gap, so the transition across the least direct gap doesn't describe the edge.", "The polarisations' onsets lie close together: their spread, from where one reaches 1 per μm to where all do, is 0.01 eV.", "Up to 13 eV, the mean ε₂, smoothed, has 6 peaks, of which the lowest in energy and the most prominent are 1.9 at 5.8 eV, 3.5 at 6.6 eV, 2.9 at 7.3 eV and 3.3 at 10.7 eV.", "The onsets share the error of HSE06's gap. In our tests on crystals other than halides to which it gave 4 to 6 eV, HSE06 missed 14 measured band gaps by 0.4 eV on average, nearly always too narrow, and 28 edges of absorption by as much, either way."]}, "run_times": {"this_property": ["HSE06 single point with band energies (12 atoms, 36 k-points, bands at 3 k-points): 22 s on 16 vCPUs (AMD EPYC).", "r²SCAN single point with independent-particle optics, 2 runs (12 atoms, 108 k-points): 10 s (1 k-point for the optics, 30 empty bands) and 6.9 min (46 empty bands) on 4 vCPUs (AMD EPYC).", "Together these used 34 vCPU-minutes."]}}